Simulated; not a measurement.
{"formula": "CaIr2O6", "space_group": "P-31m", "property": "surface energy and band edges", "of": {"face": "(0 0 0 1)", "termination": "half a plane of Ca, with 3 O at 1.42 Å beneath it as cut"}, "method": {"name": "r²SCAN on a slab", "program": "dft", "known_error": "Magnets with a gap are untested, and on ten faces of other crystals ionisation energies were on average 0.8 eV too low in r²SCAN and 0.4 eV off in HSE06, and up to 1.7 and 1.1 too low."}, "notes": ["The slab was started in the crystal's magnetic order, and no other was tried at the face.", "The band edges are the crystal's own, and leave out the face's states in the gap.", "The moments are sizes, for each element's outermost atoms, however deep those lie. Each is within a sphere whose radius is about 0.4 of its atom's shortest bond, so a change in that bond at the face changes the value by that alone.", "The cut leaves half of one plane on each side, and a face that ends in a whole plane can have very different values.", "The cut breaks 12.7 Ca–O (2.36 to 2.38 Å) bonds per nm², for the two new faces together.", "The slab's atoms weren't shaken in DFT, so any distortion that orders the orbitals at the face may have been missed. In our tests with a U on six faces whose ions have a choice of orbitals, shaking lowered two surface energies, by 12 and 23%.", "The slab is bare and stoichiometric. A learned potential (PET-OMat) chose its cut and starting positions, from which r²SCAN relaxed it, with its middle held. A reconstruction may have been missed.", "The remaining notes are on the crystal's structure and ground state.", "The ground state's two gaps alone don't show whether spin–orbit coupling has inverted the bands.", "With spin–orbit coupling a gap in r²SCAN is usually too narrow, unless the bands are inverted, so it needn't be nearer the real one than the gap without.", "The magnetic orders were compared without spin–orbit coupling, which is strong on Ir, and can change which is lowest.", "r²SCAN can choose the wrong magnetic order, or give one to a crystal that really has none."], "caution": "Some of these results are doubtful; see the notes after them.", "structure": {"cell": {"a": 5.214, "c": 4.92}, "sites": [["Ca", "1a", 0, 0, 0], ["Ir", "2d", "1/3", "2/3", 0.5], ["O", "6k", 0.3651, 0, 0.2882]], "relaxed_in": "r²SCAN", "starting_structure": "a calculated one, made by putting other elements into a structure from the Materials Project or the Crystallography Open Database and relaxing it with the learned potential PET-OMat", "slab": {"atoms": 90, "thickness_A": 24.6, "surface_cell": {"a": 5.14, "b": 9.15, "gamma": 90.0}}}, "values": {"surface_energy_J_per_m2": 0.88, "ionisation_energy_eV": 6.18, "electron_affinity_eV": 5.7, "gap_at_face_eV": 0.19, "filled_surface_states_above_valence_top_eV": 0.28, "tensile_surface_stress_averaged_over_directions_N_per_m": -2.7, "outer_atoms_move_out_from_slab_middle_A": {"Ca": -1.36}, "moment_within_spheres_of_topmost_atoms_μB": {"Ir": 0.67}, "their_moment_within_spheres_in_the_crystal_μB": {"Ir": 0.73}}, "ground_state": {"method": "r²SCAN", "program": "dft", "energy_above_hull_meV_per_atom": 15, "magnetic_order": "antiferromagnetic", "kind_of_order_is_decided_in_this_method": false}, "notes_on_the_results": {"notes": ["Relaxing moves Ca atoms by up to 1.4 Å, so the values are of a face that has rearranged, and may no longer end as it was cut.", "A calculation of the band edges in HSE06 failed.", "The values leave out spin–orbit coupling, which takes the crystal's gap from 0.47 to 0.21 eV, and can move both band edges. If it inverts the bands, the real face may have states that cross the gap.", "Another cut of this face gives 0.92 J/m², as the mean of its two sides.", "The remaining notes are on the crystal's structure and ground state.", "Another structure of this formula, one built by analogy with a form of CaTa₂O₆, in space group Pnma, lies 11 meV per atom below the crystal.", "The magnetic order is undecided, since the states that were compared may fill their orbitals differently.", "In its magnetic order, a distortion strains the crystal by up to 1.4% and shifts atoms by up to 0.02 Å, which is averaged out in the structure that is given.", "Without a U, the gap in r²SCAN of a compound with moments on an open d shell can be several times too narrow.", "By the formula's charges, its Ir has four 5d electrons, and in an octahedron spin–orbit coupling usually leaves such an ion with no moment (J = 0). So the real crystal may well have no moments on Ir, and no order of them. In our tests K₂OsBr₆ and Ba₂YIrO₆ kept their moments even with the coupling, though both are really non-magnetic (Warzanowski et al., doi:10.1103/PhysRevB.108.125120, 2023; and Hammerath et al., arXiv:1707.06027, 2017)."]}, "run_times": {"this_property": ["The learned potential PET-OMat, first guess at the structure, which DFT may not use (18 atoms): 11 s on 4 vCPUs (AMD EPYC).", "The learned potential PET-OMat, screening and relaxations of candidate slabs, 4 runs: from 87 s (at most 96 atoms, 1 face) to 4.7 min (at most 200 atoms, 4 faces) on 16 vCPUs (AMD EPYC), summing to 13 min.", "r²SCAN single point, 15 runs (spin-polarised): from 13 s (18 atoms, 168 k-points) to 6.9 min (90 atoms, 24 k-points, cell with vacuum) on 16 vCPUs, summing to 31 min.", "r²SCAN single point (90 atoms, 66 k-points, spin-polarised, cell with vacuum): 4.7 min on 32 vCPUs (AMD EPYC).", "r²SCAN relaxation in a fixed cell, 8 runs (spin-polarised, cell with vacuum): from 97 s (54 atoms, 15 k-points, 8 steps) to 6.4 min (90 atoms, 28 k-points, 5 steps) on 16 vCPUs, summing to 28 min.", "HSE06 single point with band energies (18 atoms, 36 k-points, bands at 7 k-points, spin-polarised): 50 s on 16 vCPUs (AMD EPYC).", "r²SCAN single point with band energies (18 atoms, 36 k-points, bands at 1 k-point, spin-polarised): 16 s on 4 vCPUs (Intel Xeon).", "r²SCAN single point with band energies, 3 runs (spin-polarised): from 9 s (18 atoms, 90 k-points, bands at 1 k-point) to 4.3 min (90 atoms, 24 k-points, bands at 18 k-points, cell with vacuum) on 16 vCPUs (AMD EPYC), summing to 7.8 min.", "HSE06 single point, unfinished, 2 runs (54 atoms, spin-polarised, cell with vacuum): 5.0 h (8 k-points) and 6.7 h (12 k-points) on 16 vCPUs (AMD EPYC).", "HSE06 single point (36 atoms, 12 k-points, spin-polarised, cell with vacuum): 35 min on 16 vCPUs (AMD EPYC).", "Together these used 220 vCPU-hours.", "These runs were for 4 cuts of its faces together."]}}